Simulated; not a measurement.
{"material": "amorphous SiO₂/largely crystalline HfO₂ with an oxide layer of 75% Pm and 25% Sn", "family": "dipole layers between amorphous silica and largely crystalline hafnia", "design": {"dopant": "Sn", "codopant": "Pm", "share": 75}, "added_cations_1e14_per_cm2": {"Pm": 5.44, "Sn": 1.81}, "method": "Learned potentials made this structure. NEP89 quenched the two films, and PET-MAD relaxed them, and then, with every mass set to 25 u, melted the middle of the stack at 5000 K, held it at 3200 K for 4.5 ps, cooled it to 1400 K in 9 ps and then to 100 K, and relaxed it. r²SCAN in our DFT code at 500 eV (PAW, Γ point, dipole correction) then relaxed it for up to 12 steps, towards 0.12 eV/Å. Atoms tagged 0 stayed where the potentials put them, and those tagged 2 moved as one body. The undoped stacks' and crystalline oxides' values were calculated beforehand in our DFT code, with the same PAW files. A threshold shift is the vacuum step of a blank, which is the same stack with a layer of HfO₂, less this stack's. The learned potential is poor for open 4f shells, so it melted La in place of Pm, and only the DFT relaxation tells the two apart. There Pm is trivalent, with its 4f electrons held in the core, so their levels are left out of the gap.", "check_against_measurements": "This method missed its check: for six elements, differences between mean shifts were 0.32 V off, where 0.25 was allowed and predicting no change gives 0.44. That supports a large change's direction, and not its size. The other quantities are unchecked. No measured shift was compared for Pm. No measured shift was compared for Sn.", "limits": "There is no silicon channel, gate metal or fixed charge, and the layer was put at the interface by hand. The potentials have no explicit long-range electrostatics. PET-MAD's energies favour large dipoles more than r²SCAN's do, so it probably exaggerates differences between layers. The slab's free faces can set its gap. The melt's height is fixed by an assumed volume for each oxide, which the added thickness mostly repeats.", "note": "This is one small glass. Its step scatters from glass to glass by 0.6 to 1.2 V, depending on the layer, so only the mean of many is a prediction. A state's shares are as our DFT code divides it among the atoms, and another division would give other shares.", "caution": "Some of these results are doubtful; see the notes after them.", "zero_of_the_shifts": "The blank only adds HfO₂ to HfO₂, which should shift nothing, yet its vacuum step lies 0.26 ± 0.05 V from that of the stack with no layer, for an unknown cause. So the zero of these shifts is unsure by about that much, and those from the blank were mostly more negative than the measured ones.", "threshold_shift_of_all_cells_V": {"mean": -0.425, "standard_error": 0.08, "cells": 123, "mean_from_the_stack_with_no_layer": -0.168}, "r2SCAN": {"vacuum_step_hafnia_less_silica_eV": -0.041, "slab_gap_eV": 3.423, "highest_filled_state_shares": {"O": 0.95, "Si": 0.0, "Hf": 0.05, "Pm": 0.0, "Sn": 0.0}, "lowest_empty_state_shares": {"O": 0.59, "Si": 0.03, "Hf": 0.06, "Pm": 0.1, "Sn": 0.21}, "threshold_shift_V": -0.909, "largest_force_left_eV_per_angstrom": 0.84, "dopants": {"Pm": {"effective_coordination_number": 5.06, "oxygen_bond_angstrom": 2.357, "share_of_its_oxygens_on_Si": 0.38, "share_of_its_oxygens_on_Hf": 0.73}, "Sn": {"effective_coordination_number": 5.06, "oxygen_bond_angstrom": 2.046, "share_of_its_oxygens_on_Si": 0.36, "share_of_its_oxygens_on_Hf": 0.73}}, "Si_O_Si_bridges": 43, "oxygens_on_one_Si": 10, "O_O_bonds": 0}, "structure_from_the_learned_potentials": {"cell_angstrom": [10.5, 10.5, 29.0], "elements": "O O O O Si O O Si O O O Si O O Si O O Si O O O O O O O O O O Si O Si O Si O O Si O Si O O O O Si O Si O O Si O O Si Si Si O O Si O O O O O Si Si O Si Si O Si Si Si O O O O O O O O O O Hf Hf Hf Hf Hf O Hf O O Hf Hf O O O O O O O O Hf O O O Hf Hf O Hf O O Hf Hf O Hf O O Hf O O O O O O Hf O O Hf Hf Hf O O Hf Hf Hf O Hf O O O O O O O O O O O Pm O Pm O Pm O Sn Pm O O Pm O O O O O Pm O Sn", "tags": "010000101011000010001100101101100111011101101010101010001111111000110110212121212221211122121222221122121221111222212111122112112111222211111221111111111111111111111", "positions_angstrom": [[1.927, 1.31, 7.481], [7.612, 9.643, 12.448], [3.949, 4.829, 5.71], [0.362, 1.265, 5.36], [1.901, 1.433, 5.848], [4.692, 8.739, 5.226], [6.727, 6.976, 11.874], [2.369, 4.428, 5.84], [1.158, 1.445, 15.227], [0.579, 6.617, 7.284], [0.006, 4.876, 9.374], [5.417, 6.945, 12.846], [9.398, 4.539, 7.061], [5.057, 4.369, 7.911], [8.849, 8.543, 5.906], [2.846, 0.21, 5.334], [10.089, 9.564, 11.501], [0.757, 1.27, 8.598], [10.086, 7.746, 5.185], [2.122, 8.178, 5.705], [8.555, 1.281, 11.148], [8.648, 5.46, 11.161], [7.41, 8.107, 5.273], [7.438, 3.297, 8.286], [5.354, 2.662, 9.885], [5.612, 6.641, 6.52], [4.54, 8.266, 9.67], [1.989, 8.259, 10.654], [5.364, 5.053, 6.48], [0.664, 5.753, 11.775], [9.014, 2.261, 12.385], [6.166, 9.104, 7.344], [8.04, 3.655, 6.809], [8.898, 7.102, 15.65], [6.289, 4.908, 10.224], [8.669, 8.186, 9.046], [9.86, 1.13, 7.793], [2.08, 2.208, 11.101], [2.613, 3.636, 11.628], [0.99, 2.267, 9.852], [2.357, 2.89, 5.287], [8.134, 9.554, 9.751], [7.303, 6.115, 10.644], [6.804, 4.389, 5.999], [0.854, 0.839, 13.757], [1.598, 4.3, 7.296], [3.258, 1.297, 10.43], [5.981, 8.136, 6.036], [3.755, 9.322, 12.172], [1.528, 5.65, 5.085], [4.855, 1.161, 10.291], [9.491, 1.085, 6.206], [6.079, 3.799, 9.026], [8.904, 10.156, 5.754], [3.611, 9.394, 7.532], [0.962, 7.053, 5.767], [7.755, 2.879, 13.204], [10.135, 7.862, 9.656], [7.584, 7.02, 9.349], [0.872, 10.261, 9.303], [4.142, 6.833, 11.763], [8.526, 10.155, 11.221], [3.582, 8.199, 11.014], [8.875, 8.168, 7.48], [4.966, 9.235, 8.423], [0.256, 5.11, 7.799], [5.355, 8.23, 13.847], [10.131, 4.863, 10.962], [3.306, 9.262, 5.932], [0.601, 9.014, 10.278], [5.308, 0.148, 9.151], [8.444, 2.309, 5.986], [2.621, 6.611, 23.853], [4.607, 3.118, 19.022], [2.617, 1.362, 23.856], [5.514, 0.979, 11.74], [6.119, 9.051, 23.911], [8.288, 0.363, 17.876], [4.366, 1.401, 21.901], [9.993, 3.397, 11.732], [9.62, 5.24, 22.381], [4.369, 2.655, 23.485], [0.87, 7.903, 23.483], [2.815, 4.291, 18.733], [7.868, 7.904, 23.483], [7.676, 5.464, 17.895], [0.718, 6.602, 19.677], [2.289, 2.627, 19.677], [7.868, 1.404, 21.9], [0.869, 2.653, 23.484], [0.844, 1.203, 19.678], [2.62, 9.052, 23.915], [4.138, 8.539, 18.922], [0.871, 4.125, 22.095], [0.865, 1.403, 21.899], [2.62, 3.803, 23.913], [9.618, 6.608, 23.853], [7.866, 6.654, 21.898], [3.934, 10.478, 14.517], [1.774, 5.075, 13.297], [6.117, 6.61, 23.853], [9.619, 3.799, 23.906], [2.602, 0.099, 20.228], [2.622, 10.49, 22.386], [7.896, 1.165, 19.67], [6.119, 1.362, 23.856], [6.119, 5.24, 22.382], [6.622, 7.744, 19.338], [7.455, 2.958, 19.173], [7.959, 6.275, 19.755], [5.674, 10.373, 13.445], [7.869, 9.377, 22.095], [6.119, 10.49, 22.385], [9.62, 9.048, 23.906], [6.12, 3.802, 23.91], [6.203, 4.107, 18.253], [4.367, 6.652, 21.896], [9.405, 7.422, 18.863], [6.058, 0.445, 20.141], [1.073, 0.213, 17.88], [2.706, 5.728, 20.206], [4.369, 4.125, 22.096], [4.369, 7.902, 23.483], [9.658, 5.337, 20.342], [1.463, 8.187, 18.911], [7.87, 2.655, 23.484], [2.675, 9.33, 17.89], [9.993, 1.07, 16.814], [4.369, 9.375, 22.096], [6.022, 3.32, 16.386], [4.192, 1.262, 19.67], [4.781, 6.937, 19.74], [9.621, 10.49, 22.383], [0.873, 9.376, 22.097], [2.62, 5.24, 22.383], [7.869, 4.126, 22.094], [3.354, 4.082, 14.159], [1.035, 5.281, 18.195], [2.499, 6.85, 13.958], [5.369, 2.017, 14.125], [2.962, 4.016, 16.777], [9.62, 1.358, 23.856], [0.868, 6.651, 21.899], [3.84, 0.634, 17.79], [10.183, 2.281, 18.463], [6.15, 5.302, 20.236], [8.11, 8.572, 17.368], [9.623, 0.268, 20.318], [3.561, 2.02, 15.791], [0.475, 4.826, 14.654], [9.758, 4.981, 16.567], [7.014, 0.198, 14.915], [2.937, 8.818, 14.148], [3.939, 5.837, 15.749], [1.109, 9.696, 13.821], [2.964, 8.345, 16.138], [9.344, 8.602, 14.066], [4.549, 5.66, 18.142], [5.443, 5.611, 13.735], [8.904, 2.644, 15.97], [1.648, 1.402, 12.457], [9.602, 9.803, 15.887], [4.982, 3.596, 12.533], [9.79, 1.221, 13.41], [7.172, 2.203, 15.108]]}, "structure_after_r2SCAN": {"cell_angstrom": [10.5, 10.5, 29.0], "elements": "O O O O Si O O Si O O O Si O O Si O O Si O O O O O O O O O O Si O Si O Si O O Si O Si O O O O Si O Si O O Si O O Si Si Si O O Si O O O O O Si Si O Si Si O Si Si Si O O O O O O O O O O Hf Hf Hf Hf Hf O Hf O O Hf Hf O O O O O O O O Hf O O O Hf Hf O Hf O O Hf Hf O Hf O O Hf O O O O O O Hf O O Hf Hf Hf O O Hf Hf Hf O Hf O O O O O O O O O O O Pm O Pm O Pm O Sn Pm O O Pm O O O O O Pm O Sn", "tags": "010000101011000010001100101101100111011101101010101010001111111000110110212121212221211122121222221122121221111222212111122112112111222211111221111111111111111111111", "positions_angstrom": [[1.927, 1.31, 7.481], [7.684, 9.719, 12.401], [3.949, 4.829, 5.71], [0.362, 1.265, 5.36], [1.901, 1.433, 5.848], [4.692, 8.739, 5.226], [6.768, 7.144, 11.673], [2.369, 4.428, 5.84], [1.457, 1.605, 14.95], [0.579, 6.617, 7.284], [-0.023, 4.909, 9.36], [5.528, 6.973, 12.713], [9.398, 4.539, 7.061], [5.057, 4.369, 7.911], [8.849, 8.543, 5.906], [2.846, 0.21, 5.334], [10.118, 9.507, 11.487], [0.757, 1.27, 8.598], [10.086, 7.746, 5.185], [2.122, 8.178, 5.705], [8.706, 1.26, 11.012], [8.726, 5.507, 11.262], [7.41, 8.107, 5.273], [7.438, 3.297, 8.286], [5.44, 2.663, 9.914], [5.612, 6.641, 6.52], [4.563, 8.231, 9.623], [2.038, 8.249, 10.611], [5.364, 5.053, 6.48], [0.82, 5.732, 11.702], [9.151, 2.237, 12.263], [6.166, 9.104, 7.344], [8.04, 3.655, 6.809], [9.184, 7.377, 15.427], [6.37, 4.892, 10.25], [8.728, 8.127, 9.038], [9.86, 1.13, 7.793], [2.237, 2.263, 10.936], [2.863, 3.641, 11.47], [1.061, 2.335, 9.769], [2.357, 2.89, 5.287], [8.153, 9.475, 9.735], [7.4, 6.108, 10.622], [6.804, 4.389, 5.999], [1.075, 0.882, 13.57], [1.598, 4.3, 7.296], [3.321, 1.284, 10.213], [5.981, 8.136, 6.036], [3.824, 9.311, 12.106], [1.528, 5.65, 5.085], [4.913, 1.155, 10.258], [9.491, 1.085, 6.206], [6.096, 3.818, 9.034], [8.904, 10.156, 5.754], [3.611, 9.394, 7.532], [0.962, 7.053, 5.767], [7.862, 2.811, 13.054], [10.207, 7.845, 9.62], [7.72, 6.88, 9.252], [0.869, 10.282, 9.325], [4.196, 6.812, 11.703], [8.591, 10.145, 11.15], [3.625, 8.18, 10.977], [8.875, 8.168, 7.48], [4.966, 9.235, 8.423], [0.256, 5.11, 7.799], [5.447, 8.218, 13.768], [10.2, 4.9, 10.965], [3.306, 9.262, 5.932], [0.65, 8.998, 10.268], [5.39, 0.123, 9.148], [8.444, 2.309, 5.986], [3.255, 6.812, 23.525], [4.96, 3.345, 18.837], [3.251, 1.562, 23.528], [5.513, 0.991, 11.731], [6.753, 9.252, 23.584], [8.613, 0.505, 17.598], [5.0, 1.602, 21.574], [10.094, 3.406, 11.651], [10.254, 5.441, 22.053], [5.003, 2.855, 23.158], [1.504, 8.104, 23.155], [3.231, 4.524, 18.453], [8.502, 8.105, 23.155], [8.262, 5.466, 17.658], [1.272, 6.92, 19.354], [2.387, 3.07, 19.338], [8.502, 1.605, 21.573], [1.504, 2.854, 23.156], [1.415, 1.397, 19.4], [3.254, 9.252, 23.587], [4.665, 8.761, 18.684], [1.505, 4.326, 21.767], [1.499, 1.603, 21.572], [3.254, 4.003, 23.585], [10.252, 6.809, 23.526], [8.5, 6.854, 21.571], [4.077, 10.514, 14.444], [2.033, 5.084, 13.168], [6.752, 6.811, 23.525], [10.254, 4.0, 23.579], [3.268, 0.425, 19.858], [3.256, 10.691, 22.058], [8.59, 1.39, 19.383], [6.753, 1.562, 23.528], [6.753, 5.441, 22.054], [7.175, 7.893, 18.932], [7.632, 3.019, 18.962], [8.536, 6.447, 19.43], [5.85, 10.42, 13.444], [8.503, 9.577, 21.768], [6.753, 10.691, 22.058], [10.254, 9.249, 23.579], [6.754, 4.003, 23.582], [6.614, 4.318, 17.993], [5.001, 6.852, 21.568], [9.93, 7.572, 18.417], [6.735, 0.532, 19.86], [1.757, 0.688, 17.466], [3.281, 6.036, 19.848], [5.003, 4.325, 21.768], [5.003, 8.103, 23.155], [10.277, 5.607, 20.008], [1.899, 8.637, 18.753], [8.504, 2.855, 23.156], [3.207, 9.585, 17.686], [10.368, 1.266, 16.594], [5.003, 9.575, 21.769], [6.373, 3.519, 16.148], [4.964, 1.417, 19.34], [5.302, 7.116, 19.407], [10.255, 10.69, 22.056], [1.507, 9.577, 21.769], [3.254, 5.44, 22.055], [8.503, 4.327, 21.766], [3.625, 4.048, 13.978], [1.566, 5.692, 17.794], [2.744, 6.827, 13.93], [5.596, 1.974, 14.121], [3.358, 4.108, 16.539], [10.254, 1.558, 23.528], [1.502, 6.852, 21.571], [4.516, 0.82, 17.464], [10.337, 2.278, 18.397], [6.706, 5.524, 19.904], [8.512, 8.799, 17.182], [10.266, 0.322, 20.012], [3.725, 2.082, 15.646], [0.746, 4.795, 14.5], [10.172, 5.509, 16.343], [7.327, 0.202, 14.824], [3.114, 8.822, 14.086], [4.302, 5.842, 15.502], [1.303, 9.743, 13.666], [3.298, 8.386, 16.045], [9.48, 9.007, 13.962], [5.059, 5.876, 17.77], [5.699, 5.598, 13.52], [9.229, 2.725, 15.74], [1.806, 1.423, 12.25], [10.034, 10.009, 15.773], [5.213, 3.528, 12.493], [9.975, 1.206, 13.266], [7.45, 2.254, 15.034]]}, "notes_on_the_results": {"known_limit": "Where our DFT code holds a lanthanide's 4f shell in the core, it uses pslibrary's PAW files with an added f projector. That projector was set by agreement with VASP, so a repeat in VASP isn't wholly independent. "}, "run_times": ["melt and quench of 2 cells with the learned potential PET-MAD, 64 runs (165 atoms): 2,199 to 6,314 s each on 4 vCPUs (AMD EPYC, Intel Xeon).", "r²SCAN relaxation in our DFT code, 126 runs (165 atoms): 157 to 1,215 s each on 16 vCPUs (AMD EPYC, Intel Xeon).", "HSE06 single point in our DFT code, 4 runs (165 atoms): 413 to 1,012 s each on 16 vCPUs (AMD EPYC, Intel Xeon)."]}